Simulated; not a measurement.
{"formula": "BaPd2Se4", "space_group": "P2_1/m", "property": "Seebeck coefficient against doping and temperature", "of": {"carriers": "holes"}, "method": {"name": "Boltzmann equation at a constant relaxation time, on r²SCAN's bands with spin–orbit coupling and without rVV10", "program": "The DFT code and BoltzTraP2 26.3.1", "known_error": "In our tests on 18 doped crystals with gaps under 1 eV in r²SCAN, it missed 76 measured coefficients by 24 μV/K in the median, and nine in ten by under 100."}, "notes": ["BoltzTraP2 interpolated the bands from 199 k-points that symmetry leaves distinct, and misses further points near the edges by about 1 meV.", "Each mass is that of one parabolic band with as many holes and the same conductivity or Seebeck coefficient. Those are of the holes alone, and count the undoped crystal's own among them.", "The values without an axis are for grains of all orientations side by side. In so low a symmetry the axes are the conductivity's principal ones, which are found anew at each doping and temperature.", "While one sign of carrier conducts, the coefficient depends on how the relaxation time changes with energy, and not on its length. The second set of values has scattering in proportion to the density of states, which in doped crystals missed measurements by more, nearly always falling short, and sometimes had the wrong sign.", "Doping only moves the Fermi level in the static crystal's bands, which is crude at 10²¹ per cm³. Phonon drag and polarons are left out, and whether the crystal can be so doped or so heated isn't calculated."], "caution": "Some of these results are doubtful; see the notes after them.", "values": {"net_doping_per_cm3": [1e+18, 1e+19, 1e+20, 1e+21], "seebeck_coefficient_microvolt_per_K": {"300 K": [569, 372, 190, 88], "600 K": [544, 494, 304, 140], "900 K": [-199, 246, 354, 174]}, "seebeck_coefficient_with_scattering_by_density_of_states_microvolt_per_K": {"300 K": [501, 304, 117, 21], "600 K": [106, 398, 213, 62], "900 K": [-399, -237, 248, 102]}, "seebeck_coefficient_by_axis_microvolt_per_K": {"best conducting": {"300 K": [562, 365, 180, 72], "600 K": [537, 475, 284, 122], "900 K": [-246, 217, 336, 158]}, "second": {"300 K": [569, 372, 190, 94], "600 K": [618, 501, 310, 148], "900 K": [-12, 384, 364, 181]}, "third": {"300 K": [640, 445, 275, 127], "600 K": [357, 561, 370, 170], "900 K": [-293, 58, 385, 197]}}, "conductivity_over_relaxation_time_1e18_per_ohm_m_s": {"300 K": [0.021, 0.2, 1.9, 12], "600 K": [0.016, 0.14, 1.3, 11], "900 K": [0.16, 0.16, 1.0, 8.8]}, "conductivity_over_relaxation_time_by_axis_1e18_per_ohm_m_s": {"best conducting": {"300 K": [0.035, 0.35, 3.1, 17], "600 K": [0.024, 0.21, 2.0, 14], "900 K": [0.24, 0.22, 1.4, 11]}, "second": {"300 K": [0.024, 0.23, 2.1, 14], "600 K": [0.018, 0.16, 1.6, 13], "900 K": [0.12, 0.16, 1.2, 11]}, "third": {"300 K": [0.0033, 0.033, 0.33, 5.2], "600 K": [0.0061, 0.044, 0.44, 4.8], "900 K": [0.12, 0.087, 0.43, 4.1]}}, "undoped_seebeck_coefficient_microvolt_per_K": {"600 K": -296, "900 K": -247}, "undoped_seebeck_coefficient_with_scattering_by_density_of_states_microvolt_per_K": {"600 K": -556, "900 K": -400}, "undoped_seebeck_coefficient_by_axis_microvolt_per_K": {"best conducting": {"600 K": -349, "900 K": -289}, "second": {"600 K": -69, "900 K": -322}, "third": {"600 K": -417, "900 K": -78}}, "undoped_conductivity_over_relaxation_time_1e18_per_ohm_m_s": {"600 K": 0.011, "900 K": 0.17}, "undoped_conductivity_over_relaxation_time_by_axis_1e18_per_ohm_m_s": {"best conducting": {"600 K": 0.017, "900 K": 0.26}, "second": {"600 K": 0.0081, "900 K": 0.13}, "third": {"600 K": 0.0077, "900 K": 0.12}}, "undoped_carriers_of_each_sign_per_cm3": {"600 K": 2e+17, "900 K": 3.4e+18}, "fermi_level_below_the_valence_band_top_eV": {"300 K": [-0.11, -0.05, 0.02, 0.13], "600 K": [-0.29, -0.17, -0.05, 0.1], "900 K": [-0.4, -0.32, -0.14, 0.06]}, "conductivity_mass_in_electron_masses": {"300 K": [1.4, 1.4, 1.5, 2.3], "600 K": [2.0, 2.0, 2.1, 2.6], "900 K": [2.7, 2.7, 2.8, 3.2]}, "seebeck_mass_in_electron_masses": {"300 K": [1.8, 1.8, 1.9, 3.1], "600 K": [2.4, 2.4, 2.4, 2.8], "900 K": [2.5, 2.5, 2.5, 2.5]}, "highest_power_factor_over_relaxation_time_1e10_W_per_m_K2_s": {"300 K": 9.5, "600 K": 21, "900 K": 26}, "doping_at_that_power_factor_per_cm3": {"300 K": 1e+21, "600 K": 8e+20, "900 K": 1e+21}, "seebeck_coefficient_at_that_power_factor_microvolt_per_K": {"300 K": 88, "600 K": 152, "900 K": 176}, "with_a_coefficient_of_at_least_100_microvolt_per_K": {"highest_power_factor_over_relaxation_time_1e10_W_per_m_K2_s": {"300 K": 8.9}, "doping_at_that_power_factor_per_cm3": {"300 K": 7e+20}, "seebeck_coefficient_at_that_power_factor_microvolt_per_K": {"300 K": 101}}, "gap_of_these_bands_eV": 0.66}, "structure": {"cell": {"a": 6.961, "b": 7.073, "c": 7.579, "beta": 110.27}, "sites": [["Ba", "2e", 0.2805, 0.25, 0.4882], ["Pd", "2a", 0, 0, 0], ["Pd", "2e", 0.5192, 0.25, 0.0143], ["Se", "2e", 0.0443, 0.25, 0.7938], ["Se", "2e", 0.7863, 0.25, 0.4849], ["Se", "4f", 0.3724, 0.0018, 0.1533]], "relaxed_in": "r²SCAN+rVV10", "starting_structure": "a calculated one, made by putting other elements into a structure from the Materials Project or the Crystallography Open Database and relaxing it with the learned potential PET-OMat"}, "ground_state": {"method": "r²SCAN+rVV10", "program": "dft", "energy_above_hull_meV_per_atom": 0, "magnetic_order": "none"}, "notes_on_the_results": {"notes": ["The undoped crystal's own electrons and holes change the coefficient by 10 μV/K or more up to 10¹⁸ per cm³ at 600 K and up to 10¹⁹ at 900 K, and the second set's often at heavier doping and lower temperature too. Those values, of which some even have their sign reversed, hang on the gap, and on giving electrons and holes the same relaxation time. r²SCAN usually makes a gap too narrow. HSE06 gives these bands a gap of 1.09 eV.", "The bands have a gap of 0.66 eV, against a gap of 0.69 eV without spin–orbit coupling.", "Within 0.3 eV of their top, the valence bands have maxima at the zone-boundary point k = (0.5, 0, 0) (one valley) and at the zone-boundary point k = (0.5, 0, 0) (one valley, 0.11 eV lower). Here k is in the reciprocal axes of the conventional cell. Valleys with a barrier of under 15 meV between them count as one.", "The undoped values hang on the gap, and the coefficient above all on the assumption that electrons and holes have the same relaxation time. At 300 K the gap is too wide for the sums to give them.", "The highest power factor is sought among the dopings of 10¹⁷ to 10²¹ per cm³ that give the coefficient the carriers' own sign, and leave the Fermi level within 0.5 eV of the gap. At 300 K it is still rising at one of those limits. At 300 K its coefficient is under 100 μV/K in size, so the carriers' own conduction of heat would leave a poor thermoelectric.", "The remaining notes are on the crystal's structure and ground state.", "At its size, the gap in r²SCAN+rVV10 is typically 20 to 40% too narrow, by our tests, and can be under half the real one."]}, "run_times": {"this_property": ["r²SCAN single point (14 atoms, 30 k-points): 16 s on 4 vCPUs (AMD EPYC).", "r²SCAN single point (14 atoms, 120 k-points): 14 s on 16 vCPUs (AMD EPYC).", "r²SCAN single point with band energies, 2 runs (14 atoms, 72 k-points): 12 s (bands at 22 k-points) and 22 s (bands at 128 k-points) on 16 vCPUs (AMD EPYC).", "r²SCAN+SOC single point with band energies, 3 runs (14 atoms, 48 k-points): from 60 s (bands at 40 k-points) to 2.8 min (bands at 137 k-points) on 16 vCPUs (Intel Xeon), summing to 5.4 min.", "BoltzTraP2, band interpolation and Boltzmann transport (14 atoms, 13 bands, 199 irreducible k-points): 5 s on 4 vCPUs (AMD EPYC).", "BoltzTraP2, band interpolation and search for valleys (14 atoms, 13 bands, 199 irreducible k-points): 3 s on 4 vCPUs (AMD EPYC).", "Together these used 1.7 vCPU-hours."]}}